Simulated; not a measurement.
{"formula": "Co(C8H4O2N)2·2H2O", "space_group": "P2_1/c", "property": "a calculation that gave no result", "of": {"calculation": "a core-hole calculation", "settings": {"element": "Co", "functional": "hse06"}}, "method": {"name": "a core-hole calculation in HSE06, for the crystal as relaxed in r²SCAN+rVV10", "program": "dft"}, "notes": ["The remaining notes are on the crystal's structure and ground state.", "Without a U, the gap in r²SCAN+rVV10 of a compound with moments on an open d shell can be several times too narrow.", "r²SCAN+rVV10 can choose the wrong magnetic order, or give one to a crystal that really has none."], "caution": "The crystal's structure or ground state is in some doubt; see the notes after the results.", "structure": {"cell": {"a": 15.193, "b": 6.618, "c": 7.222, "beta": 95.13}, "sites": [["N", "4e", 0.4655, 0.2153, 0.7874], ["H", "4e", 0.0293, 0.1425, 0.3968], ["H", "4e", 0.0706, 0.1297, 0.6039], ["H", "4e", 0.2063, 0.0893, 0.9001], ["H", "4e", 0.2235, 0.0544, 0.3687], ["H", "4e", 0.36, 0.1031, 0.0562], ["H", "4e", 0.376, 0.043, 0.5314], ["Co", "2a", 0, 0, 0], ["C", "4e", 0.1175, 0.7437, 0.2723], ["C", "4e", 0.207, 0.7334, 0.3732], ["C", "4e", 0.2446, 0.5474, 0.4266], ["C", "4e", 0.2541, 0.588, 0.9111], ["C", "4e", 0.3293, 0.539, 0.5137], ["C", "4e", 0.3385, 0.5937, 0.0003], ["C", "4e", 0.3763, 0.7191, 0.5498], ["C", "4e", 0.4636, 0.7144, 0.6394], ["O", "4e", 0.0617, 0.2198, 0.4967], ["O", "4e", 0.0677, 0.5867, 0.2667], ["O", "4e", 0.0949, 0.5922, 0.6955]], "relaxed_in": "r²SCAN+rVV10", "starting_structure": "a measured one from the Crystallography Open Database"}, "ground_state": {"method": "r²SCAN+rVV10", "program": "dft", "energy_above_hull_meV_per_atom": 214, "magnetic_order": "ferromagnetic", "kind_of_order_is_decided_in_this_method": false}, "notes_on_the_results": {"notes": ["The supercell needed more memory than a run is given here.", "The remaining notes are on the crystal's structure and ground state.", "The magnetic order is undecided, since the lowest states are too close to rank with confidence."]}, "run_times": {"this_calculation": ["HSE06 single point (74 atoms, 18 k-points, spin-polarised): 3.8 min on 16 vCPUs (Intel Xeon).", "PBEsol+U DFPT permittivity and Born charges with their ground state (74 atoms, 24 k-points, further k-points of its own for the field's response, spin-polarised): 9.4 min on 16 vCPUs (Intel Xeon).", "pydefect, image-charge correction: 2 s on 4 vCPUs (AMD EPYC).", "HSE06 ΔSCF core-level binding energy from a ground state and a core-hole run, out of memory (148 atoms, 9 k-points, spin-polarised): 20 s on 32 vCPUs (Intel Xeon).", "Together these used 3.7 vCPU-hours."]}}